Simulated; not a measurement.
{"formula": "Sr3Rh4Pb13", "space_group": "Pm-3n", "property": "orbital make-up of the electronic states", "method": {"name": "r²SCAN, with Löwdin's projections of the states", "program": "our DFT code", "known_error": "In our tests on 61 crystals, our DFT code and VASP agreed within 0.05 eV on a centre and 1 point on a share nine times in ten, but another choice of orbitals often changes a share by 10 to 60% of itself, and typically moves a centre by 0.1 eV, or by 0.3 for an early metal's d and 0.7 for a metal's p."}, "notes": ["Our DFT code projects the states on free atoms' orbitals, made orthogonal by Löwdin's method, and our own script averages over energy, so counts and shares are approximate.", "A shell's centre is the mean energy of the middle 80% of its filled states, over all its element's atoms, and its marks are the means around their 10% and 90% points. Its count includes its share of the bonds, so a formally empty shell has one too.", "Energies are from the Fermi level, and states are counted down to −12 eV, or −17 for Pb 6s and Pb 6p. A shell may have gaps between its marks, so its centre is a mean and needn't be a level. Weight in a distant band can pull a mark far out, and the centre too.", "Densities of states are of both spins, and are converged to about 5%, except beside narrow peaks and in dips. Those at the Fermi level are averaged over about 0.1 eV, so beside a steep edge they take in its tail.", "The rest of the states lies in shells that aren't named, such as most elements' outer s, or in no orbital, as between the atoms. Most metals' empty p shells aren't projected on, so their neighbours' counts and shares take in part of that weight.", "The empty d shell of Sr is projected on for the shares, and not for the counts.", "The d shell of Sr is wide enough to take in part of the neighbours' states, so its weight at the Fermi level can be too high.", "These states are calculated without spin–orbit coupling, which would split Pb 6p."], "values": {"filled_shells": {"Rh 4d": {"electrons_per_atom": 8.5, "centre_eV": -2.22, "lower_mark_eV": -3.6, "upper_mark_eV": -1.0}, "Pb 6s": {"electrons_per_atom": 1.7, "centre_eV": -8.53, "lower_mark_eV": -10.4, "upper_mark_eV": -4.4}, "Pb 6p": {"electrons_per_atom": 2.5, "centre_eV": -2.47, "lower_mark_eV": -6.7, "upper_mark_eV": -0.5}}, "states_at_the_fermi_level_per_eV_per_atom": 0.46, "mean_states_per_eV_per_atom_in_ranges_from_the_fermi_level": {"−1.5 to 0 eV": 0.71, "−0.3 to 0 eV": 0.43, "0 to 0.3 eV": 0.44, "0 to 1.5 eV": 0.43}, "shares_at_the_fermi_level_percent": {"Pb 6p": 54, "Rh 4d": 23, "Pb 6s": 11, "Sr 4d": 9, "the rest": 4}, "states_at_the_fermi_level_per_eV_per_atom_of_its_element": {"Sr 4d": 0.29, "Rh 4d": 0.52, "Pb 6s": 0.075, "Pb 6p": 0.38}}, "structure": {"cell": {"a": 10.193}, "sites": [["Sr", "6c", 0.25, 0, 0.5], ["Rh", "8e", 0.25, 0.25, 0.25], ["Pb", "2a", 0, 0, 0], ["Pb", "24k", 0, 0.1559, 0.3019]], "relaxed_in": "r²SCAN", "starting_structure": "a measured one from the Crystallography Open Database"}, "ground_state": {"method": "r²SCAN", "program": "our DFT code", "energy_above_hull_meV_per_atom": 0, "magnetic_order": "none"}, "notes_on_the_results": {"notes": ["Within 1.5 eV of the Fermi level the density of states, per eV and atom and averaged over about 0.1 eV, is highest (1.11) at −1.15 eV. Within 1.5 eV of the Fermi level it is lowest (0.27) at +0.55 eV."]}, "run_times": {"this_property": ["Our DFT code, r²SCAN single point with density of states, 2 runs (40 atoms, 4×4×4 k-mesh, 7×7×7 k-mesh for the density of states): 3.1 to 4.3 min each on 16 vCPUs (Intel Xeon).", "Of these, the runs added for the analysis of the shells (methods run: r²SCAN) used 49 vCPU-minutes.", "Of these, the runs added for the analysis of the Fermi level (methods run: r²SCAN) used 68 vCPU-minutes.", "A calculation may also rest on runs that weren't added for it."]}}